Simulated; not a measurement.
{"formula": "HfZr2Cu4Si4", "space_group": "Immm", "property": "relaxed structure and formation energy", "method": {"name": "r²SCAN", "program": "dft", "known_error": "On alloys and other crystals with few anions or none in our tests, it missed measured formation enthalpies by 0.05 eV per atom and volumes by 1.5% on average. Its competing phases and elements may have used any of our builds. Put on one zero, their energies agreed within 0.13 meV per atom in nine of ten, but about one magnetic run in fifty ended in another state."}, "notes": ["A learned potential took the relaxation's first steps, and DFT finished it. No distortion of lower symmetry was looked for, except any that an order of spins or orbitals brings, so the crystal may be unstable against one.", "The values with spin–orbit coupling rest on a further run, with no atom moved. All the others leave it out.", "The hull is built from a list of measured and predicted phases of these elements, in the same method. Most of those were relaxed by a learned potential and then loosely by DFT, which in a few left the potential's cell as it was.", "In our tests the cohesive energies of 22 transition metals missed by 0.4 eV per atom on average, and a compound carries its elements' errors in proportion.", "The states at the Fermi level are averaged over about 0.1 eV.", "A label such as Si1 counts that element's sites, in the structure's order.", "The formation energy is relative to hcp Hf, ω-Zr (lower in r²SCAN than its usual form), fcc Cu and diamond Si.", "Our list of phases has no other structure of this formula, so none was compared."], "structure": {"cell": {"a": 3.925, "b": 6.343, "c": 13.027}, "sites": [["Hf", "2a", 0, 0, 0], ["Zr", "4j", 0.5, 0, 0.3751], ["Cu", "8l", 0, 0.3079, 0.3302], ["Si", "4h", 0, 0.1929, 0.5], ["Si", "4i", 0, 0, 0.2145]], "relaxed_in": "r²SCAN", "before_relaxation": {"source": "a calculated one from the Open Quantum Materials Database", "space_group": "Immm", "cell": {"a": 3.936, "b": 6.387, "c": 13.091}, "sites": [["Hf", "2a", 0, 0, 0], ["Zr", "4j", 0.5, 0, 0.376], ["Cu", "8l", 0, 0.3081, 0.3306], ["Si", "4h", 0, 0.1931, 0.5], ["Si", "4i", 0, 0, 0.2148]]}}, "values": {"formation_energy_eV_per_atom": -0.585, "energy_above_hull_meV_per_atom": 13, "cohesive_energy_eV_per_atom": 5.31, "band_gap_eV": 0.0, "states_at_fermi_level_per_eV_per_atom": 0.43, "unenhanced_sommerfeld_coefficient_mJ_per_K2_per_mol_of_atoms": 1.02, "density_g_per_cm3": 7.45, "volume_Å3_per_atom": 14.74, "magnetic_order": "none", "formation_energy_with_spin_orbit_eV_per_atom": -0.584, "band_gap_with_spin_orbit_eV": 0.0, "states_at_fermi_level_with_spin_orbit_per_eV_per_atom": 0.43, "dimensions_of_bonding": 3, "is_polar": false, "nearest_neighbours_Å": {"Cu–Si": 2.33, "Hf–Si": 2.77, "Zr–Si": 2.83}, "neighbours": {"Hf": "6 Si (4 at 2.77 and 2 at 2.79 Å), 8 Cu at 3.20 Å and 4 Zr at 3.56 Å", "Zr": "6 Si (4 at 2.83 and 2 at 2.87 Å), 6 Cu (4 at 2.83 and 2 at 2.94 Å), 1 Zr at 3.25 Å and 2 Hf at 3.56 Å [2 more Si at 3.38 Å]", "Cu": "4 Si (1 at 2.33, 2 at 2.38 and 1 at 2.47 Å), 1 Cu at 2.44 Å, 3 Zr (2 at 2.83 and 1 at 2.94 Å) and 2 Hf at 3.20 Å [2 more Cu at 2.96 Å]", "Si1": "2 Cu at 2.33 Å, 1 Si at 2.45 Å, 2 Hf at 2.77 Å and 4 Zr at 2.83 Å", "Si2": "6 Cu (4 at 2.38 and 2 at 2.47 Å), 1 Hf at 2.79 Å and 2 Zr at 2.87 Å"}, "shortest_distances_of_other_pairs_Å": {"Hf–Hf": 3.93}, "lowest_mixture_of_other_formulas": [{"formula": "Zr3Cu4Si4", "space_group": "Immm", "share_of_atoms": 0.5, "formation_energy_eV_per_atom": -0.621, "structure_is_from": "the Materials Project"}, {"formula": "HfCuSi", "space_group": "Pnma", "share_of_atoms": 0.273, "formation_energy_eV_per_atom": -0.64, "structure_is_from": "the Materials Project"}, {"formula": "ZrCu2Si2", "space_group": "I4/mmm", "share_of_atoms": 0.227, "formation_energy_eV_per_atom": -0.5, "structure_is_from": "Alexandria"}], "energy_above_that_mixture_meV_per_atom": 13}, "notes_on_the_results": {"notes": ["No lower state came from starting with parallel or opposed spins."]}, "run_times": {"relaxation_and_ground_state": ["The learned potential PET-MAD, first guess at the structure, which DFT may not use (11 atoms): 14 s on 4 vCPUs (AMD EPYC).", "r²SCAN single point, 10 runs (11 atoms): from 13 s (192 k-points, light settings) to 30 s (512 k-points) on 4 vCPUs (AMD EPYC), summing to 3.4 min.", "r²SCAN single point, 4 runs (22 atoms, spin-polarised, light settings): from 14 s (120 k-points) to 22 s (144 k-points) on 16 vCPUs (AMD EPYC), summing to 74 s.", "r²SCAN relaxation, 2 runs (11 atoms, 4 steps): 10 s (240 k-points) and 13 s (512 k-points) on 16 vCPUs (AMD EPYC).", "r²SCAN single point with band energies (11 atoms, 288 k-points, bands at 210 k-points): 15 s on 16 vCPUs (AMD EPYC).", "r²SCAN single point with density of states (11 atoms, 135 k-points, 1,080-point k-mesh for the density of states): 8 s on 16 vCPUs (AMD EPYC).", "r²SCAN+SOC single point with density of states (11 atoms, 135 k-points, 1,080-point k-mesh for the density of states): 32 s on 16 vCPUs (AMD EPYC).", "Together these used 55 vCPU-minutes."]}}